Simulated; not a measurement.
{"formula": "CoNiPd14", "space_group": "Amm2", "property": "orbital make-up of the electronic states", "method": {"name": "r²SCAN, with Löwdin's projections of the states", "program": "our DFT code", "known_error": "In our tests on 61 crystals, our DFT code and VASP agreed within 0.05 eV on a centre and 1 point on a share nine times in ten, but another choice of orbitals often changes a share by 10 to 60% of itself, and typically moves a centre by 0.1 eV, or by 0.3 for an early metal's d and 0.7 for a metal's p."}, "notes": ["Our DFT code projects the states on free atoms' orbitals, made orthogonal by Löwdin's method, and our own script averages over energy, so counts and shares are approximate.", "A shell's centre is the mean energy of the middle 80% of its filled states, over all its element's atoms, and its marks are the means around their 10% and 90% points. Its count includes its share of the bonds, so a formally empty shell has one too.", "Energies are from the Fermi level, and states are counted down to −12 eV. A shell may have gaps between its marks, so its centre is a mean and needn't be a level. Weight in a distant band can pull a mark far out, and the centre too.", "Densities of states are of both spins, and are converged to about 5%, except beside narrow peaks and in dips. Those at the Fermi level are averaged over about 0.1 eV, so beside a steep edge they take in its tail.", "The rest of the states lies in shells that aren't named, such as most elements' outer s, or in no orbital, as between the atoms. Most metals' empty p shells aren't projected on, so their neighbours' counts and shares take in part of that weight.", "The remaining notes are on the crystal's structure and ground state.", "r²SCAN puts the magnetic metals Cr, Fe and Co too low in energy beside many of their compounds, so one that has been made can seem unstable, most of all where that element is among its competing phases.", "r²SCAN can give a metal moments that are too large, or that the real one lacks, and can choose the wrong order."], "values": {"filled_shells": {"Co 3d": {"electrons_per_atom": 7.5, "centre_eV": -2.9, "lower_mark_eV": -4.8, "upper_mark_eV": -0.6}, "Ni 3d": {"electrons_per_atom": 8.6, "centre_eV": -2.37, "lower_mark_eV": -4.2, "upper_mark_eV": -0.7}, "Pd 4d": {"electrons_per_atom": 9.3, "centre_eV": -2.66, "lower_mark_eV": -4.8, "upper_mark_eV": -0.6}}, "states_at_the_fermi_level_per_eV_per_atom": 1.06, "mean_states_per_eV_per_atom_in_ranges_from_the_fermi_level": {"−1.5 to 0 eV": 1.69, "−0.3 to 0 eV": 1.38, "0 to 0.3 eV": 0.93, "0 to 1.5 eV": 0.55}, "shares_at_the_fermi_level_percent": {"Pd 4d": 82, "Ni 3d": 6, "Co 3d": 5, "the rest": 8}, "states_at_the_fermi_level_per_eV_per_atom_of_its_element": {"Co 3d": 0.84, "Ni 3d": 0.94, "Pd 4d": 0.99}}, "structure": {"cell": {"a": 8.971, "b": 5.495, "c": 9.481}, "sites": [["Co", "2a", 0, 0, 0], ["Ni", "2a", 0, 0, 0.5026], ["Pd", "2b", 0.5, 0, 0.334], ["Pd", "2b", 0.5, 0, 0.8341], ["Pd", "4c", 0.2464, 0, 0.165], ["Pd", "4c", 0.2478, 0, 0.6654], ["Pd", "4d", 0, 0.249, 0.7437], ["Pd", "4e", 0.5, 0.2501, 0.0828], ["Pd", "8f", 0.2388, 0.2493, 0.9182]], "relaxed_in": "r²SCAN", "starting_structure": "a calculated one from the Alexandria database"}, "ground_state": {"method": "r²SCAN", "program": "our DFT code", "energy_above_hull_meV_per_atom": 33, "magnetic_order": "ferromagnetic"}, "notes_on_the_results": {"notes": ["Within 1.5 eV of the Fermi level the density of states, per eV and atom and averaged over about 0.1 eV, is highest (1.89) at −1.05 eV. Within 1.5 eV of the Fermi level it is lowest (0.27) at the upper end of that range."]}, "run_times": {"this_property": ["Our DFT code, r²SCAN single point with density of states (16 atoms, 256 k-points, 1,568-point k-mesh for the density of states, spin-polarised): 25 min on 16 vCPUs (Intel Xeon)."]}}